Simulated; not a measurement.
{"material": "amorphous Si₀.₉P₀.₁O₂.₀₅ on GaN", "family": "amorphous insulators on GaN and silicon carbide", "design": {"channel": "GaN", "host": "Si", "guest": "P", "share": 0.1, "nitrogen": 0}, "what": "one periodic stack of amorphous Si₀.₉P₀.₁O₂.₀₅ and GaN(0001), with two interfaces", "formula": "Ga120H18N120O91P4Si36", "method": "Quenched from the melt with the learned potential PET-MAD, and partly relaxed in r²SCAN with the channel's inner planes held. The barriers use this stack's line-up, HSE06 edges for the channel, and dielectric-dependent PBE0 edges for the vibrating glass. The channel is two mirrored halves, whose backs are capped with hydrogen and face each other across a gap.", "check_against_measurements": {"summary": "Barriers for holes were compared with 18 photoemission values from three groups, mostly of simple oxides on GaN. A change of insulator within one group's values was 0.63 eV off, against 1.03 eV for predicting no change, but among the metal oxides alone it was hardly better than predicting no change. Barriers for electrons failed the same check (1.6 eV off, no better than no change), and oxynitrides, the interface's own dipole and the other properties are unchecked.", "properties": {"barrier for holes": {"bar": "missed, with an error in a change of 0.63 eV, where 0.5 was allowed and predicting no change gives 1.03", "least_change_taken_as_resolved": "0.65 eV"}}, "failed": {"barrier for electrons": "an error in a change of 1.63 eV, against a bar of 0.50 and 1.60 for predicting no change"}}, "known_limit": "Against 12 measured cases on GaN and SiC, ten of this method's conduction edges were within about 0.8 eV, as often high as low. MgO's was about 3 eV too low, and that of an oxide of Al and Ti 1.5 eV too high. So a change in the barrier for electrons between insulators was no better than predicting none.", "caveats": ["By our own rule, a cell is partly crystallised if its cations' strongest Bragg peak is over half a perfect crystal's. Glassy ones have 0.15 to 0.4 of it, and some lie between.", "The hybrid's gaps of these glasses can miss those of real films by about 2 eV either way. Silica's is 9.9 eV against a measured 8.9 (Afanas'ev and Stesmans, 2000), and MgO's barriers on GaN are 2.3 eV for holes and 0.1 for electrons, against a measured 1.2 and 2.8 (Supardan and colleagues, 2019)."], "against_photoemission": "This very pair wasn't compared. In the check's SiO₂ on GaN, the barrier for holes is within 0.1 eV of the median of 2 series of measurements (whose values span 1.2 eV). This design may miss by another amount.", "quench_ps": 13.8, "partly_crystallised": false, "strongest_bragg_peak_of_the_cations": 0.225, "barriers_ev": {"electrons": 3.248, "holes": 3.314}, "r2scan_gap_at_one_k_point_ev": 0.111, "largest_force_left_ev_angstrom": 0.107, "structure_from_learned_potential": {"lattice_angstrom": [[9.567, 5.524, 0.0], [-9.567, 5.524, 0.0], [0.0, 0.0, 46.91]], "sites_fractional": [["Ga", 0.0003, 0.5, 0.5959], ["Ga", 0.1758, 0.828, 0.5945], ["Ga", 0.99, 0.9887, 0.5952], ["Ga", 0.159, 0.325, 0.5982], ["Ga", 0.3261, 0.6514, 0.5957], ["Ga", 0.3287, 0.1562, 0.5998], ["Ga", 0.496, 0.5022, 0.5979], ["Ga", 0.6742, 0.8301, 0.5996], ["Ga", 0.5049, 0.997, 0.5988], ["Ga", 0.6652, 0.3325, 0.5976], ["Ga", 0.8337, 0.6604, 0.5947], ["Ga", 0.8326, 0.1648, 0.5962], ["N", 0.1654, 0.6624, 0.5815], ["N", 0.34, 0.9984, 0.5841], ["N", 0.1625, 0.1566, 0.5854], ["N", 0.3252, 0.4859, 0.583], ["N", 0.4992, 0.8248, 0.5862], ["N", 0.4933, 0.3298, 0.5868], ["N", 0.668, 0.6642, 0.5842], ["N", 0.828, 0.9999, 0.5825], ["N", 0.6668, 0.1665, 0.5844], ["N", 0.8299, 0.4954, 0.5821], ["N", 0.006, 0.8273, 0.5837], ["N", 0.9968, 0.3309, 0.584], ["Ga", 0.1663, 0.6661, 0.541], ["Ga", 0.3351, 0.0008, 0.5425], ["Ga", 0.167, 0.1659, 0.5432], ["Ga", 0.3321, 0.4978, 0.5421], ["Ga", 0.5003, 0.8325, 0.5436], ["Ga", 0.4989, 0.333, 0.5437], ["Ga", 0.6664, 0.6668, 0.5425], ["Ga", 0.8318, 0.9999, 0.5417], ["Ga", 0.6668, 0.167, 0.5427], ["Ga", 0.8328, 0.4991, 0.5416], ["Ga", 0.001, 0.8324, 0.5419], ["Ga", 0.9998, 0.3331, 0.5424], ["N", 0.0, 0.5, 0.5291], ["N", 0.1667, 0.8333, 0.5291], ["N", 0.0, 0.0, 0.5291], ["N", 0.1667, 0.3333, 0.5291], ["N", 0.3333, 0.6667, 0.5291], ["N", 0.3333, 0.1667, 0.5291], ["N", 0.5, 0.5, 0.5291], ["N", 0.6667, 0.8333, 0.5291], ["N", 0.5, 0.0, 0.5291], ["N", 0.6667, 0.3333, 0.5291], ["N", 0.8333, 0.6667, 0.5291], ["N", 0.8333, 0.1667, 0.5291], ["Ga", 0.0, 0.5, 0.4874], ["Ga", 0.1667, 0.8333, 0.4874], ["Ga", 0.0, 0.0, 0.4874], ["Ga", 0.1667, 0.3333, 0.4874], ["Ga", 0.3333, 0.6667, 0.4874], ["Ga", 0.3333, 0.1667, 0.4874], ["Ga", 0.5, 0.5, 0.4874], ["Ga", 0.6667, 0.8333, 0.4874], ["Ga", 0.5, 0.0, 0.4874], ["Ga", 0.6667, 0.3333, 0.4874], ["Ga", 0.8333, 0.6667, 0.4874], ["Ga", 0.8333, 0.1667, 0.4874], ["N", 0.1667, 0.6667, 0.4737], ["N", 0.3333, 1.0, 0.4737], ["N", 0.1667, 0.1667, 0.4737], ["N", 0.3333, 0.5, 0.4737], ["N", 0.5, 0.8333, 0.4737], ["N", 0.5, 0.3333, 0.4737], ["N", 0.6667, 0.6667, 0.4737], ["N", 0.8333, 1.0, 0.4737], ["N", 0.6667, 0.1667, 0.4737], ["N", 0.8333, 0.5, 0.4737], ["N", 0.0, 0.8333, 0.4737], ["N", 1.0, 0.3333, 0.4737], ["Ga", 0.1667, 0.6667, 0.432], ["Ga", 0.3333, 1.0, 0.432], ["Ga", 0.1667, 0.1667, 0.432], ["Ga", 0.3333, 0.5, 0.432], ["Ga", 0.5, 0.8333, 0.432], ["Ga", 0.5, 0.3333, 0.432], ["Ga", 0.6667, 0.6667, 0.432], ["Ga", 0.8333, 1.0, 0.432], ["Ga", 0.6667, 0.1667, 0.432], ["Ga", 0.8333, 0.5, 0.432], ["Ga", 0.0, 0.8333, 0.432], ["Ga", 1.0, 0.3333, 0.432], ["N", 0.0, 0.5, 0.4184], ["N", 0.1667, 0.8333, 0.4184], ["N", 0.0, 0.0, 0.4184], ["N", 0.1667, 0.3333, 0.4184], ["N", 0.3333, 0.6667, 0.4184], ["N", 0.3333, 0.1667, 0.4184], ["N", 0.5, 0.5, 0.4184], ["N", 0.6667, 0.8333, 0.4184], ["N", 0.5, 0.0, 0.4184], ["N", 0.6667, 0.3333, 0.4184], ["N", 0.8333, 0.6667, 0.4184], ["N", 0.8333, 0.1667, 0.4184], ["Ga", 0.0, 0.5, 0.3767], ["Ga", 0.1667, 0.8333, 0.3767], ["Ga", 0.0, 0.0, 0.3767], ["Ga", 0.1667, 0.3333, 0.3767], ["Ga", 0.3333, 0.6667, 0.3767], ["Ga", 0.3333, 0.1667, 0.3767], ["Ga", 0.5, 0.5, 0.3767], ["Ga", 0.6667, 0.8333, 0.3767], ["Ga", 0.5, 0.0, 0.3767], ["Ga", 0.6667, 0.3333, 0.3767], ["Ga", 0.8333, 0.6667, 0.3767], ["Ga", 0.8333, 0.1667, 0.3767], ["N", 0.1667, 0.6667, 0.363], ["N", 0.3333, 1.0, 0.363], ["N", 0.1667, 0.1667, 0.363], ["N", 0.3333, 0.5, 0.363], ["N", 0.5, 0.8333, 0.363], ["N", 0.5, 0.3333, 0.363], ["N", 0.6667, 0.6667, 0.363], ["N", 0.8333, 1.0, 0.363], ["N", 0.6667, 0.1667, 0.363], ["N", 0.8333, 0.5, 0.363], ["N", 0.0, 0.8333, 0.363], ["N", 1.0, 0.3333, 0.363], ["H", 0.3333, 1.0, 0.3413], ["H", 0.1667, 0.1667, 0.3413], ["H", 0.3333, 0.5, 0.3413], ["H", 0.5, 0.8333, 0.3413], ["H", 0.6667, 0.6667, 0.3413], ["H", 0.6667, 0.1667, 0.3413], ["H", 0.8333, 0.5, 0.3413], ["H", 0.0, 0.8333, 0.3413], ["H", 1.0, 0.3333, 0.3413], ["Ga", 0.005, 0.5029, 0.0016], ["Ga", 0.1682, 0.8328, 0.9977], ["Ga", 0.0016, 0.9987, 0.9995], ["Ga", 0.1756, 0.3364, 0.9997], ["Ga", 0.3356, 0.6725, 0.0019], ["Ga", 0.3359, 0.1687, 0.0051], ["Ga", 0.5045, 0.5069, 0.9978], ["Ga", 0.6678, 0.8357, 0.9997], ["Ga", 0.5067, 0.0123, 0.9974], ["Ga", 0.6774, 0.3366, 0.9955], ["Ga", 0.8382, 0.667, 0.9985], ["Ga", 0.8399, 0.1656, 0.9973], ["N", 0.1688, 0.6721, 0.0149], ["N", 0.3359, 0.0012, 0.0132], ["N", 0.1687, 0.1664, 0.0145], ["N", 0.339, 0.5053, 0.014], ["N", 0.5034, 0.844, 0.0133], ["N", 0.5061, 0.3372, 0.0109], ["N", 0.6719, 0.6693, 0.0132], ["N", 0.8355, 0.9997, 0.0137], ["N", 0.6767, 0.1724, 0.0122], ["N", 0.8344, 0.5, 0.0145], ["N", 0.0043, 0.8347, 0.0129], ["N", 0.0063, 0.3328, 0.0127], ["Ga", 0.1665, 0.6677, 0.0556], ["Ga", 0.3336, 0.9981, 0.0551], ["Ga", 0.1655, 0.1662, 0.0559], ["Ga", 0.3344, 0.5007, 0.0551], ["Ga", 0.5012, 0.8358, 0.0548], ["Ga", 0.5035, 0.336, 0.0544], ["Ga", 0.6682, 0.6674, 0.0545], ["Ga", 0.8333, 0.0001, 0.0548], ["Ga", 0.6688, 0.1681, 0.0538], ["Ga", 0.8329, 0.5, 0.0549], ["Ga", 0.0004, 0.8329, 0.0544], ["Ga", 0.0002, 0.3326, 0.0545], ["N", 0.0, 0.5, 0.069], ["N", 0.1667, 0.8333, 0.069], ["N", 0.0, 0.0, 0.069], ["N", 0.1667, 0.3333, 0.069], ["N", 0.3333, 0.6667, 0.069], ["N", 0.3333, 0.1667, 0.069], ["N", 0.5, 0.5, 0.069], ["N", 0.6667, 0.8333, 0.069], ["N", 0.5, 0.0, 0.069], ["N", 0.6667, 0.3333, 0.069], ["N", 0.8333, 0.6667, 0.069], ["N", 0.8333, 0.1667, 0.069], ["Ga", 0.0, 0.5, 0.1107], ["Ga", 0.1667, 0.8333, 0.1107], ["Ga", 0.0, 0.0, 0.1107], ["Ga", 0.1667, 0.3333, 0.1107], ["Ga", 0.3333, 0.6667, 0.1107], ["Ga", 0.3333, 0.1667, 0.1107], ["Ga", 0.5, 0.5, 0.1107], ["Ga", 0.6667, 0.8333, 0.1107], ["Ga", 0.5, 0.0, 0.1107], ["Ga", 0.6667, 0.3333, 0.1107], ["Ga", 0.8333, 0.6667, 0.1107], ["Ga", 0.8333, 0.1667, 0.1107], ["N", 0.1667, 0.6667, 0.1244], ["N", 0.3333, 1.0, 0.1244], ["N", 0.1667, 0.1667, 0.1244], ["N", 0.3333, 0.5, 0.1244], ["N", 0.5, 0.8333, 0.1244], ["N", 0.5, 0.3333, 0.1244], ["N", 0.6667, 0.6667, 0.1244], ["N", 0.8333, 1.0, 0.1244], ["N", 0.6667, 0.1667, 0.1244], ["N", 0.8333, 0.5, 0.1244], ["N", 0.0, 0.8333, 0.1244], ["N", 1.0, 0.3333, 0.1244], ["Ga", 0.1667, 0.6667, 0.1661], ["Ga", 0.3333, 1.0, 0.1661], ["Ga", 0.1667, 0.1667, 0.1661], ["Ga", 0.3333, 0.5, 0.1661], ["Ga", 0.5, 0.8333, 0.1661], ["Ga", 0.5, 0.3333, 0.1661], ["Ga", 0.6667, 0.6667, 0.1661], ["Ga", 0.8333, 1.0, 0.1661], ["Ga", 0.6667, 0.1667, 0.1661], ["Ga", 0.8333, 0.5, 0.1661], ["Ga", 0.0, 0.8333, 0.1661], ["Ga", 1.0, 0.3333, 0.1661], ["N", 0.0, 0.5, 0.1797], ["N", 0.1667, 0.8333, 0.1797], ["N", 0.0, 0.0, 0.1797], ["N", 0.1667, 0.3333, 0.1797], ["N", 0.3333, 0.6667, 0.1797], ["N", 0.3333, 0.1667, 0.1797], ["N", 0.5, 0.5, 0.1797], ["N", 0.6667, 0.8333, 0.1797], ["N", 0.5, 0.0, 0.1797], ["N", 0.6667, 0.3333, 0.1797], ["N", 0.8333, 0.6667, 0.1797], ["N", 0.8333, 0.1667, 0.1797], ["Ga", 0.0, 0.5, 0.2215], ["Ga", 0.1667, 0.8333, 0.2215], ["Ga", 0.0, 0.0, 0.2215], ["Ga", 0.1667, 0.3333, 0.2215], ["Ga", 0.3333, 0.6667, 0.2215], ["Ga", 0.3333, 0.1667, 0.2215], ["Ga", 0.5, 0.5, 0.2215], ["Ga", 0.6667, 0.8333, 0.2215], ["Ga", 0.5, 0.0, 0.2215], ["Ga", 0.6667, 0.3333, 0.2215], ["Ga", 0.8333, 0.6667, 0.2215], ["Ga", 0.8333, 0.1667, 0.2215], ["N", 0.1667, 0.6667, 0.2351], ["N", 0.3333, 1.0, 0.2351], ["N", 0.1667, 0.1667, 0.2351], ["N", 0.3333, 0.5, 0.2351], ["N", 0.5, 0.8333, 0.2351], ["N", 0.5, 0.3333, 0.2351], ["N", 0.6667, 0.6667, 0.2351], ["N", 0.8333, 1.0, 0.2351], ["N", 0.6667, 0.1667, 0.2351], ["N", 0.8333, 0.5, 0.2351], ["N", 0.0, 0.8333, 0.2351], ["N", 1.0, 0.3333, 0.2351], ["H", 0.3333, 1.0, 0.2568], ["H", 0.1667, 0.1667, 0.2568], ["H", 0.3333, 0.5, 0.2568], ["H", 0.5, 0.8333, 0.2568], ["H", 0.6667, 0.6667, 0.2568], ["H", 0.6667, 0.1667, 0.2568], ["H", 0.8333, 0.5, 0.2568], ["H", 0.0, 0.8333, 0.2568], ["H", 1.0, 0.3333, 0.2568], ["O", 0.9682, 0.5119, 0.6332], ["O", 0.952, 0.2916, 0.8253], ["O", 0.9535, 0.6679, 0.8108], ["Si", 0.0406, 0.4215, 0.7582], ["O", 0.4483, 0.4099, 0.8213], ["Si", 0.9411, 0.5123, 0.8836], ["O", 0.6384, 0.8234, 0.7773], ["O", 0.1124, 0.8706, 0.9056], ["O", 0.0637, 0.5513, 0.7774], ["O", 0.8373, 0.7998, 0.8767], ["Si", 0.3263, 0.8248, 0.8406], ["O", 0.8638, 0.8816, 0.6247], ["O", 0.8451, 0.4772, 0.6827], ["O", 0.0737, 0.9439, 0.8566], ["O", 0.0354, 0.4401, 0.8725], ["O", 0.5331, 0.6232, 0.8537], ["O", 0.6489, 0.8572, 0.8863], ["Si", 0.1963, 0.3424, 0.9318], ["O", 0.239, 0.9317, 0.6874], ["Si", 0.8302, 0.4898, 0.6488], ["Si", 0.2804, 0.3476, 0.7472], ["O", 0.2308, 0.7728, 0.7303], ["Si", 0.5443, 0.1192, 0.8208], ["Si", 0.0173, 0.1039, 0.7151], ["O", 0.6876, 0.0088, 0.6868], ["O", 0.5157, 0.538, 0.9596], ["O", 0.3795, 0.9859, 0.9168], ["O", 0.1727, 0.218, 0.7257], ["P", 0.7989, 0.6376, 0.8058], ["Si", 0.1459, 0.7779, 0.7031], ["O", 0.8314, 0.1195, 0.6394], ["O", 0.1874, 0.4207, 0.7551], ["O", 0.1431, 0.6676, 0.6794], ["O", 0.5477, 0.621, 0.6852], ["O", 0.065, 0.8786, 0.6469], ["Si", 0.7064, 0.2283, 0.878], ["O", 0.8504, 0.9663, 0.9164], ["O", 0.3193, 0.3695, 0.9089], ["O", 0.013, 0.1111, 0.6798], ["O", 0.7161, 0.56, 0.8332], ["O", 0.4266, 0.9536, 0.8199], ["Si", 0.8993, 0.8055, 0.6499], ["O", 0.2446, 0.8744, 0.862], ["O", 0.0056, 0.5172, 0.9634], ["O", 0.2253, 0.7213, 0.9157], ["O", 0.6863, 0.701, 0.9192], ["O", 0.2204, 0.1551, 0.8223], ["Si", 0.5138, 0.6855, 0.658], ["Si", 0.2901, 0.6385, 0.9331], ["O", 0.1713, 0.8212, 0.7782], ["O", 0.6376, 0.8412, 0.643], ["O", 0.9132, 0.5345, 0.9156], ["O", 0.4717, 0.1973, 0.8048], ["O", 0.8938, 0.1335, 0.7245], ["Si", 0.231, 0.8617, 0.928], ["O", 0.8294, 0.6407, 0.6382], ["O", 0.4134, 0.7712, 0.8579], ["O", 0.19, 0.8717, 0.9595], ["Si", 0.7437, 0.8839, 0.8045], ["O", 0.4265, 0.4625, 0.7305], ["O", 0.7406, 0.5647, 0.7789], ["Si", 0.8718, 0.7856, 0.7132], ["Si", 0.5072, 0.13, 0.9299], ["O", 0.4867, 0.5847, 0.6315], ["Si", 0.8728, 0.52, 0.95], ["O", 0.7267, 0.3781, 0.9576], ["O", 0.0702, 0.2004, 0.8599], ["O", 0.5266, 0.3986, 0.8745], ["O", 0.2891, 0.1687, 0.8764], ["Si", 0.3658, 0.2595, 0.8058], ["O", 0.1037, 0.2711, 0.6349], ["O", 0.5076, 0.7309, 0.7302], ["O", 0.4613, 0.246, 0.9223], ["Si", 0.5563, 0.4951, 0.847], ["Si", 0.5449, 0.8468, 0.7547], ["P", 0.2958, 0.8776, 0.7567], ["Si", 0.8488, 0.1919, 0.8007], ["O", 0.5192, 0.103, 0.9629], ["O", 0.5601, 0.0266, 0.6367], ["O", 0.987, 0.735, 0.7109], ["O", 0.6261, 0.0008, 0.7405], ["O", 0.3103, 0.101, 0.6379], ["O", 0.8625, 0.6549, 0.9602], ["O", 0.1788, 0.4768, 0.9271], ["Si", 0.9375, 0.081, 0.942], ["O", 0.7884, 0.3967, 0.8709], ["O", 0.6851, 0.1504, 0.803], ["O", 0.2303, 0.3225, 0.9639], ["O", 0.8518, 0.1402, 0.959], ["O", 0.0058, 0.676, 0.8681], ["O", 0.3538, 0.023, 0.7484], ["Si", 0.4016, 0.2969, 0.8969], ["O", 0.3194, 0.696, 0.9647], ["O", 0.0057, 0.0112, 0.9611], ["O", 0.8224, 0.1796, 0.8724], ["O", 0.9649, 0.3251, 0.6765], ["Si", 0.6714, 0.0016, 0.653], ["O", 0.8214, 0.7914, 0.8065], ["Si", 0.5499, 0.617, 0.7201], ["O", 0.323, 0.2854, 0.7738], ["Si", 0.0945, 0.6782, 0.7979], ["O", 0.8543, 0.0467, 0.7979], ["O", 0.5851, 0.1626, 0.8534], ["O", 0.3996, 0.8289, 0.7677], ["Si", 0.9878, 0.2136, 0.6589], ["O", 0.6378, 0.8218, 0.9614], ["O", 0.6407, 0.1737, 0.9087], ["Si", 0.8907, 0.3776, 0.7001], ["Si", 0.5654, 0.6811, 0.9429], ["O", 0.2065, 0.698, 0.8217], ["O", 0.7446, 0.2434, 0.7104], ["O", 0.0542, 0.2047, 0.9213], ["Si", 0.7361, 0.0961, 0.717], ["O", 0.2598, 0.8358, 0.6359], ["O", 0.9131, 0.2794, 0.7712], ["O", 0.8362, 0.8046, 0.68], ["O", 0.9957, 0.4486, 0.7264], ["P", 0.7661, 0.8304, 0.8999], ["Si", 0.1603, 0.1213, 0.855], ["Si", 0.2309, 0.9548, 0.6537], ["O", 0.6877, 0.3665, 0.6359], ["O", 0.4029, 0.7357, 0.6668], ["P", 0.098, 0.8364, 0.874], ["O", 0.9615, 0.9439, 0.7252], ["Si", 0.5619, 0.7781, 0.8585], ["Si", 0.2514, 0.6949, 0.6538], ["O", 0.7187, 0.6785, 0.7262], ["Si", 0.9776, 0.28, 0.8597], ["O", 0.6515, 0.872, 0.8314], ["O", 0.4424, 0.6704, 0.9214], ["O", 0.2288, 0.5845, 0.6296]]}, "structure_after_r2scan": {"lattice_angstrom": [[9.567, 5.524, 0.0], [-9.567, 5.524, 0.0], [0.0, 0.0, 46.91]], "sites_fractional": [["Ga", 0.999, 0.4991, 0.5967], ["Ga", 0.175, 0.8295, 0.5947], ["Ga", 0.9877, 0.9884, 0.5958], ["Ga", 0.1574, 0.3249, 0.5991], ["Ga", 0.3246, 0.6521, 0.5966], ["Ga", 0.3285, 0.1577, 0.6005], ["Ga", 0.4949, 0.5038, 0.5987], ["Ga", 0.6738, 0.8307, 0.6001], ["Ga", 0.5041, 0.998, 0.5993], ["Ga", 0.6633, 0.3336, 0.5983], ["Ga", 0.8333, 0.661, 0.5949], ["Ga", 0.8318, 0.1659, 0.5966], ["N", 0.1639, 0.6627, 0.582], ["N", 0.3393, 0.9994, 0.5844], ["N", 0.1609, 0.1568, 0.5861], ["N", 0.3238, 0.4867, 0.5837], ["N", 0.4986, 0.8254, 0.5867], ["N", 0.492, 0.3311, 0.587], ["N", 0.6672, 0.6645, 0.5845], ["N", 0.827, 0.0009, 0.5827], ["N", 0.6661, 0.1679, 0.5848], ["N", 0.8294, 0.4958, 0.5825], ["N", 0.0049, 0.8283, 0.5839], ["N", 0.9965, 0.331, 0.5842], ["Ga", 0.166, 0.6659, 0.5413], ["Ga", 0.3352, 0.001, 0.5426], ["Ga", 0.1668, 0.1661, 0.5434], ["Ga", 0.3318, 0.4977, 0.5425], ["Ga", 0.5002, 0.8326, 0.5437], ["Ga", 0.4987, 0.3332, 0.5438], ["Ga", 0.6662, 0.6668, 0.5426], ["Ga", 0.8316, 0.0001, 0.5417], ["Ga", 0.6668, 0.1672, 0.5428], ["Ga", 0.8328, 0.4991, 0.5418], ["Ga", 0.0008, 0.8325, 0.5419], ["Ga", 0.9998, 0.3331, 0.5425], ["N", 0.0, 0.5, 0.5291], ["N", 0.1667, 0.8333, 0.5291], ["N", 0.0, 0.0, 0.5291], ["N", 0.1667, 0.3333, 0.5291], ["N", 0.3333, 0.6667, 0.5291], ["N", 0.3333, 0.1667, 0.5291], ["N", 0.5, 0.5, 0.5291], ["N", 0.6667, 0.8333, 0.5291], ["N", 0.5, 0.0, 0.5291], ["N", 0.6667, 0.3333, 0.5291], ["N", 0.8333, 0.6667, 0.5291], ["N", 0.8333, 0.1667, 0.5291], ["Ga", 0.0, 0.5, 0.4874], ["Ga", 0.1667, 0.8333, 0.4874], ["Ga", 0.0, 0.0, 0.4874], ["Ga", 0.1667, 0.3333, 0.4874], ["Ga", 0.3333, 0.6667, 0.4874], ["Ga", 0.3333, 0.1667, 0.4874], ["Ga", 0.5, 0.5, 0.4874], ["Ga", 0.6667, 0.8333, 0.4874], ["Ga", 0.5, 0.0, 0.4874], ["Ga", 0.6667, 0.3333, 0.4874], ["Ga", 0.8333, 0.6667, 0.4874], ["Ga", 0.8333, 0.1667, 0.4874], ["N", 0.1667, 0.6667, 0.4737], ["N", 0.3333, 1.0, 0.4737], ["N", 0.1667, 0.1667, 0.4737], ["N", 0.3333, 0.5, 0.4737], ["N", 0.5, 0.8333, 0.4737], ["N", 0.5, 0.3333, 0.4737], ["N", 0.6667, 0.6667, 0.4737], ["N", 0.8333, 1.0, 0.4737], ["N", 0.6667, 0.1667, 0.4737], ["N", 0.8333, 0.5, 0.4737], ["N", 0.0, 0.8333, 0.4737], ["N", 1.0, 0.3333, 0.4737], ["Ga", 0.1667, 0.6667, 0.432], ["Ga", 0.3333, 1.0, 0.432], ["Ga", 0.1667, 0.1667, 0.432], ["Ga", 0.3333, 0.5, 0.432], ["Ga", 0.5, 0.8333, 0.432], ["Ga", 0.5, 0.3333, 0.432], ["Ga", 0.6667, 0.6667, 0.432], ["Ga", 0.8333, 1.0, 0.432], ["Ga", 0.6667, 0.1667, 0.432], ["Ga", 0.8333, 0.5, 0.432], ["Ga", 0.0, 0.8333, 0.432], ["Ga", 1.0, 0.3333, 0.432], ["N", 0.0, 0.5, 0.4184], ["N", 0.1667, 0.8333, 0.4184], ["N", 0.0, 0.0, 0.4184], ["N", 0.1667, 0.3333, 0.4184], ["N", 0.3333, 0.6667, 0.4184], ["N", 0.3333, 0.1667, 0.4184], ["N", 0.5, 0.5, 0.4184], ["N", 0.6667, 0.8333, 0.4184], ["N", 0.5, 0.0, 0.4184], ["N", 0.6667, 0.3333, 0.4184], ["N", 0.8333, 0.6667, 0.4184], ["N", 0.8333, 0.1667, 0.4184], ["Ga", 0.0, 0.5, 0.3767], ["Ga", 0.1667, 0.8333, 0.3767], ["Ga", 0.0, 0.0, 0.3767], ["Ga", 0.1667, 0.3333, 0.3767], ["Ga", 0.3333, 0.6667, 0.3767], ["Ga", 0.3333, 0.1667, 0.3767], ["Ga", 0.5, 0.5, 0.3767], ["Ga", 0.6667, 0.8333, 0.3767], ["Ga", 0.5, 0.0, 0.3767], ["Ga", 0.6667, 0.3333, 0.3767], ["Ga", 0.8333, 0.6667, 0.3767], ["Ga", 0.8333, 0.1667, 0.3767], ["N", 0.1667, 0.6667, 0.363], ["N", 0.3333, 1.0, 0.363], ["N", 0.1667, 0.1667, 0.363], ["N", 0.3333, 0.5, 0.363], ["N", 0.5, 0.8333, 0.363], ["N", 0.5, 0.3333, 0.363], ["N", 0.6667, 0.6667, 0.363], ["N", 0.8333, 1.0, 0.363], ["N", 0.6667, 0.1667, 0.363], ["N", 0.8333, 0.5, 0.363], ["N", 0.0, 0.8333, 0.363], ["N", 1.0, 0.3333, 0.363], ["H", 0.3333, 1.0, 0.3413], ["H", 0.1667, 0.1667, 0.3413], ["H", 0.3333, 0.5, 0.3413], ["H", 0.5, 0.8333, 0.3413], ["H", 0.6667, 0.6667, 0.3413], ["H", 0.6667, 0.1667, 0.3413], ["H", 0.8333, 0.5, 0.3413], ["H", 0.0, 0.8333, 0.3413], ["H", 1.0, 0.3333, 0.3413], ["Ga", 0.0032, 0.5037, 0.0023], ["Ga", 0.1676, 0.8344, 0.9988], ["Ga", 0.0004, 0.0002, 0.0001], ["Ga", 0.1743, 0.3375, 0.0007], ["Ga", 0.334, 0.6735, 0.0025], ["Ga", 0.3352, 0.1693, 0.0047], ["Ga", 0.5032, 0.5083, 0.9986], ["Ga", 0.6658, 0.8365, 0.0004], ["Ga", 0.5052, 0.0142, 0.998], ["Ga", 0.6754, 0.3383, 0.9966], ["Ga", 0.8369, 0.6686, 0.9997], ["Ga", 0.8387, 0.1665, 0.9983], ["N", 0.167, 0.6726, 0.0153], ["N", 0.3352, 0.0023, 0.0136], ["N", 0.1684, 0.1674, 0.0146], ["N", 0.338, 0.5066, 0.0143], ["N", 0.5019, 0.8451, 0.0136], ["N", 0.5048, 0.3383, 0.0113], ["N", 0.6708, 0.6708, 0.0136], ["N", 0.834, 0.0002, 0.0141], ["N", 0.6754, 0.1735, 0.0125], ["N", 0.8333, 0.5013, 0.015], ["N", 0.0035, 0.8363, 0.0134], ["N", 0.0049, 0.334, 0.0131], ["Ga", 0.1662, 0.6677, 0.0559], ["Ga", 0.3335, 0.9985, 0.0553], ["Ga", 0.1656, 0.1662, 0.0559], ["Ga", 0.3343, 0.5009, 0.0553], ["Ga", 0.5009, 0.836, 0.0549], ["Ga", 0.503, 0.3359, 0.0545], ["Ga", 0.6679, 0.6676, 0.0548], ["Ga", 0.8331, 0.0, 0.055], ["Ga", 0.6685, 0.1681, 0.0541], ["Ga", 0.8328, 0.5001, 0.0553], ["Ga", 0.0003, 0.8332, 0.0547], ["Ga", 0.0001, 0.3328, 0.0548], ["N", 0.0, 0.5, 0.069], ["N", 0.1667, 0.8333, 0.069], ["N", 0.0, 0.0, 0.069], ["N", 0.1667, 0.3333, 0.069], ["N", 0.3333, 0.6667, 0.069], ["N", 0.3333, 0.1667, 0.069], ["N", 0.5, 0.5, 0.069], ["N", 0.6667, 0.8333, 0.069], ["N", 0.5, 0.0, 0.069], ["N", 0.6667, 0.3333, 0.069], ["N", 0.8333, 0.6667, 0.069], ["N", 0.8333, 0.1667, 0.069], ["Ga", 0.0, 0.5, 0.1107], ["Ga", 0.1667, 0.8333, 0.1107], ["Ga", 0.0, 0.0, 0.1107], ["Ga", 0.1667, 0.3333, 0.1107], ["Ga", 0.3333, 0.6667, 0.1107], ["Ga", 0.3333, 0.1667, 0.1107], ["Ga", 0.5, 0.5, 0.1107], ["Ga", 0.6667, 0.8333, 0.1107], ["Ga", 0.5, 0.0, 0.1107], ["Ga", 0.6667, 0.3333, 0.1107], ["Ga", 0.8333, 0.6667, 0.1107], ["Ga", 0.8333, 0.1667, 0.1107], ["N", 0.1667, 0.6667, 0.1244], ["N", 0.3333, 1.0, 0.1244], ["N", 0.1667, 0.1667, 0.1244], ["N", 0.3333, 0.5, 0.1244], ["N", 0.5, 0.8333, 0.1244], ["N", 0.5, 0.3333, 0.1244], ["N", 0.6667, 0.6667, 0.1244], ["N", 0.8333, 1.0, 0.1244], ["N", 0.6667, 0.1667, 0.1244], ["N", 0.8333, 0.5, 0.1244], ["N", 0.0, 0.8333, 0.1244], ["N", 1.0, 0.3333, 0.1244], ["Ga", 0.1667, 0.6667, 0.1661], ["Ga", 0.3333, 1.0, 0.1661], ["Ga", 0.1667, 0.1667, 0.1661], ["Ga", 0.3333, 0.5, 0.1661], ["Ga", 0.5, 0.8333, 0.1661], ["Ga", 0.5, 0.3333, 0.1661], ["Ga", 0.6667, 0.6667, 0.1661], ["Ga", 0.8333, 1.0, 0.1661], ["Ga", 0.6667, 0.1667, 0.1661], ["Ga", 0.8333, 0.5, 0.1661], ["Ga", 0.0, 0.8333, 0.1661], ["Ga", 1.0, 0.3333, 0.1661], ["N", 0.0, 0.5, 0.1797], ["N", 0.1667, 0.8333, 0.1797], ["N", 0.0, 0.0, 0.1797], ["N", 0.1667, 0.3333, 0.1797], ["N", 0.3333, 0.6667, 0.1797], ["N", 0.3333, 0.1667, 0.1797], ["N", 0.5, 0.5, 0.1797], ["N", 0.6667, 0.8333, 0.1797], ["N", 0.5, 0.0, 0.1797], ["N", 0.6667, 0.3333, 0.1797], ["N", 0.8333, 0.6667, 0.1797], ["N", 0.8333, 0.1667, 0.1797], ["Ga", 0.0, 0.5, 0.2215], ["Ga", 0.1667, 0.8333, 0.2215], ["Ga", 0.0, 0.0, 0.2215], ["Ga", 0.1667, 0.3333, 0.2215], ["Ga", 0.3333, 0.6667, 0.2215], ["Ga", 0.3333, 0.1667, 0.2215], ["Ga", 0.5, 0.5, 0.2215], ["Ga", 0.6667, 0.8333, 0.2215], ["Ga", 0.5, 0.0, 0.2215], ["Ga", 0.6667, 0.3333, 0.2215], ["Ga", 0.8333, 0.6667, 0.2215], ["Ga", 0.8333, 0.1667, 0.2215], ["N", 0.1667, 0.6667, 0.2351], ["N", 0.3333, 1.0, 0.2351], ["N", 0.1667, 0.1667, 0.2351], ["N", 0.3333, 0.5, 0.2351], ["N", 0.5, 0.8333, 0.2351], ["N", 0.5, 0.3333, 0.2351], ["N", 0.6667, 0.6667, 0.2351], ["N", 0.8333, 1.0, 0.2351], ["N", 0.6667, 0.1667, 0.2351], ["N", 0.8333, 0.5, 0.2351], ["N", 0.0, 0.8333, 0.2351], ["N", 1.0, 0.3333, 0.2351], ["H", 0.3333, 1.0, 0.2568], ["H", 0.1667, 0.1667, 0.2568], ["H", 0.3333, 0.5, 0.2568], ["H", 0.5, 0.8333, 0.2568], ["H", 0.6667, 0.6667, 0.2568], ["H", 0.6667, 0.1667, 0.2568], ["H", 0.8333, 0.5, 0.2568], ["H", 0.0, 0.8333, 0.2568], ["H", 1.0, 0.3333, 0.2568], ["O", 0.9592, 0.4941, 0.6342], ["O", 0.9447, 0.3011, 0.8259], ["O", 0.9442, 0.6756, 0.8111], ["Si", 0.0353, 0.4297, 0.7589], ["O", 0.4369, 0.4176, 0.8227], ["Si", 0.9342, 0.521, 0.884], ["O", 0.6268, 0.8295, 0.7798], ["O", 0.1054, 0.8761, 0.9069], ["O", 0.0585, 0.558, 0.7786], ["O", 0.8256, 0.8033, 0.8766], ["Si", 0.3186, 0.8357, 0.8412], ["O", 0.856, 0.8781, 0.6249], ["O", 0.8397, 0.4788, 0.6832], ["O", 0.0657, 0.9545, 0.8588], ["O", 0.0292, 0.4497, 0.8731], ["O", 0.5248, 0.6336, 0.8541], ["O", 0.6374, 0.8611, 0.8882], ["Si", 0.1898, 0.3457, 0.9322], ["O", 0.2342, 0.9337, 0.6879], ["Si", 0.8264, 0.4875, 0.6491], ["Si", 0.2724, 0.3521, 0.7479], ["O", 0.2235, 0.7762, 0.731], ["Si", 0.5385, 0.1294, 0.8216], ["Si", 0.0095, 0.1051, 0.7159], ["O", 0.6805, 0.0146, 0.6876], ["O", 0.5119, 0.541, 0.9605], ["O", 0.3734, 0.992, 0.9176], ["O", 0.1628, 0.2192, 0.7274], ["P", 0.7902, 0.649, 0.8066], ["Si", 0.1401, 0.7796, 0.7034], ["O", 0.8277, 0.1229, 0.6404], ["O", 0.1809, 0.4266, 0.7561], ["O", 0.1387, 0.6688, 0.6801], ["O", 0.5399, 0.6246, 0.6862], ["O", 0.0636, 0.8943, 0.6477], ["Si", 0.7011, 0.2359, 0.8787], ["O", 0.8434, 0.9665, 0.9173], ["O", 0.3165, 0.3777, 0.9102], ["O", 0.0063, 0.1133, 0.6807], ["O", 0.7086, 0.5691, 0.8339], ["O", 0.4187, 0.9645, 0.8206], ["Si", 0.8973, 0.8073, 0.65], ["O", 0.238, 0.8842, 0.8633], ["O", 0.9992, 0.5188, 0.9643], ["O", 0.2198, 0.7261, 0.9167], ["O", 0.6802, 0.7038, 0.9196], ["O", 0.2144, 0.1615, 0.8234], ["Si", 0.5096, 0.6893, 0.6586], ["Si", 0.2826, 0.6404, 0.9337], ["O", 0.1648, 0.8289, 0.7784], ["O", 0.6343, 0.8451, 0.6446], ["O", 0.9091, 0.5408, 0.9163], ["O", 0.4679, 0.2106, 0.8064], ["O", 0.8851, 0.1316, 0.7261], ["Si", 0.2255, 0.8666, 0.9287], ["O", 0.8392, 0.6442, 0.6385], ["O", 0.4063, 0.7832, 0.8588], ["O", 0.186, 0.8744, 0.9605], ["Si", 0.7368, 0.8948, 0.8061], ["O", 0.4196, 0.466, 0.7315], ["O", 0.7284, 0.5788, 0.7797], ["Si", 0.8655, 0.7865, 0.7133], ["Si", 0.5018, 0.1362, 0.9304], ["O", 0.4857, 0.5881, 0.6324], ["Si", 0.8678, 0.5229, 0.9504], ["O", 0.7223, 0.3817, 0.9587], ["O", 0.0664, 0.2122, 0.8608], ["O", 0.5228, 0.4116, 0.8755], ["O", 0.2839, 0.1781, 0.8773], ["Si", 0.3586, 0.2682, 0.8068], ["O", 0.1022, 0.2774, 0.6362], ["O", 0.5025, 0.7329, 0.7321], ["O", 0.457, 0.2531, 0.9227], ["Si", 0.5488, 0.5055, 0.8476], ["Si", 0.5372, 0.8506, 0.7559], ["P", 0.2894, 0.8824, 0.7571], ["Si", 0.8423, 0.2016, 0.8012], ["O", 0.5116, 0.1087, 0.9637], ["O", 0.5547, 0.0284, 0.6375], ["O", 0.9815, 0.7363, 0.7116], ["O", 0.6196, 0.0043, 0.7416], ["O", 0.3143, 0.1066, 0.6388], ["O", 0.8577, 0.6568, 0.9613], ["O", 0.1696, 0.4789, 0.9279], ["Si", 0.9336, 0.0825, 0.9423], ["O", 0.7805, 0.4045, 0.872], ["O", 0.6793, 0.1605, 0.8041], ["O", 0.223, 0.3252, 0.9643], ["O", 0.8492, 0.1417, 0.9599], ["O", 0.9977, 0.6858, 0.8692], ["O", 0.3502, 0.0285, 0.7493], ["Si", 0.3982, 0.3062, 0.8974], ["O", 0.3114, 0.6949, 0.9655], ["O", 0.0016, 0.0135, 0.9618], ["O", 0.8188, 0.1894, 0.8734], ["O", 0.9597, 0.3243, 0.6786], ["Si", 0.6673, 0.0053, 0.6538], ["O", 0.8145, 0.8027, 0.8089], ["Si", 0.5434, 0.6196, 0.7209], ["O", 0.3146, 0.293, 0.775], ["Si", 0.086, 0.6867, 0.7984], ["O", 0.848, 0.0565, 0.799], ["O", 0.5784, 0.1688, 0.8545], ["O", 0.3909, 0.8319, 0.7686], ["Si", 0.9834, 0.2169, 0.6596], ["O", 0.6315, 0.822, 0.9623], ["O", 0.6365, 0.1803, 0.9095], ["Si", 0.8855, 0.381, 0.7011], ["Si", 0.5589, 0.6823, 0.9433], ["O", 0.1961, 0.7088, 0.8228], ["O", 0.741, 0.2487, 0.7126], ["O", 0.0498, 0.2063, 0.9217], ["Si", 0.7295, 0.0994, 0.7181], ["O", 0.2516, 0.8368, 0.6369], ["O", 0.9073, 0.2884, 0.7718], ["O", 0.8311, 0.803, 0.68], ["O", 0.9907, 0.4575, 0.7271], ["P", 0.7568, 0.8333, 0.9002], ["Si", 0.1547, 0.1312, 0.856], ["Si", 0.2286, 0.9601, 0.6542], ["O", 0.6796, 0.3702, 0.6366], ["O", 0.3985, 0.7393, 0.668], ["P", 0.0912, 0.8456, 0.8751], ["O", 0.9554, 0.9445, 0.7256], ["Si", 0.5544, 0.7886, 0.8595], ["Si", 0.2479, 0.6984, 0.6545], ["O", 0.7129, 0.6817, 0.7268], ["Si", 0.9725, 0.2902, 0.8601], ["O", 0.6493, 0.8882, 0.8335], ["O", 0.4348, 0.6712, 0.9223], ["O", 0.2268, 0.5878, 0.6306]]}, "definitions": "The barrier for holes is the channel's valence edge less the insulator's, and that for electrons is the insulator's conduction edge less the channel's. By our own rule, the glass's valence edge passes over one filled level for every 20 anions, which in oxides usually puts it 0.2 to 0.7 eV under the highest, and with nitrogen can put it further. Its conduction edge passes over up to as many empty levels that are spread over fewer than ten atoms.", "run_times": ["r²SCAN and HSE06 on the channel's crystal (4 atoms): 11 s on 16 vCPUs (Intel Xeon).", "melt, quench and vibrations of the glass with PET-MAD, 6 runs (116 atoms): 1,612 to 3,331 s each on 4 vCPUs (AMD EPYC, Intel Xeon).", "r²SCAN relaxation of the glass in the DFT code, 6 runs (116 atoms): 200 to 483 s each on 16 vCPUs (AMD EPYC).", "levels of the glass in the DFT code, once with HSE06 and twice with dielectric-dependent PBE0, 6 runs (116 atoms): 255 to 432 s each on 16 vCPUs (AMD EPYC, Intel Xeon).", "melt and quench of the insulator on the channel with PET-MAD, 10 runs (299 atoms): 1,452 to 3,161 s each on 16 vCPUs (AMD EPYC).", "r²SCAN relaxation of the stack in the DFT code, 10 runs (389 atoms): 347 to 1,696 s each on 16 vCPUs (AMD EPYC, Intel Xeon)."]}